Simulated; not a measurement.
{"formula": "Y3Pd3Cu2", "space_group": "Cmcm", "property": "relaxed structure and formation energy", "method": {"name": "r²SCAN", "program": "dft", "known_error": "On alloys and other crystals with few anions or none in our tests, it missed measured formation enthalpies by 0.05 eV per atom and volumes by 1.5% on average. Its competing phases and elements may have used any of our builds. Put on one zero, their energies agreed within 0.13 meV per atom in nine of ten, but about one magnetic run in fifty ended in another state."}, "notes": ["A learned potential took the relaxation's first steps, and DFT finished it. No distortion of lower symmetry was looked for, except any that an order of spins or orbitals brings, so the crystal may be unstable against one.", "The hull is built from a list of measured and predicted phases of these elements, in the same method. Most of those were relaxed by a learned potential and then loosely by DFT, which in a few left the potential's cell as it was.", "In our tests the cohesive energies of 22 transition metals missed by 0.4 eV per atom on average, and a compound carries its elements' errors in proportion.", "The states at the Fermi level are averaged over about 0.1 eV.", "A label such as Y1 counts that element's sites, in the structure's order.", "The formation energy is relative to hcp Y (ferromagnetic in r²SCAN, unlike the real metal; the moments lower that metal by about 40 meV per Y atom), fcc Pd (ferromagnetic in r²SCAN, unlike the real metal; the moments lower that metal by about 10 meV per Pd atom) and fcc Cu.", "Our list of phases has no other structure of this formula, so none was compared."], "structure": {"cell": {"a": 4.013, "b": 10.13, "c": 15.425}, "sites": [["Y", "4c", 0, 0.1519, 0.25], ["Y", "8f", 0, 0.4287, 0.1034], ["Pd", "4c", 0, 0.8685, 0.25], ["Pd", "8f", 0, 0.1324, 0.0334], ["Cu", "8f", 0, 0.2794, 0.6128]], "relaxed_in": "r²SCAN", "before_relaxation": {"source": "a calculated one from the Alexandria database", "space_group": "Cmcm", "cell": {"a": 4.112, "b": 10.327, "c": 15.153}, "sites": [["Y", "4c", 0, 0.1511, 0.25], ["Y", "8f", 0, 0.4261, 0.1038], ["Pd", "4c", 0, 0.8695, 0.25], ["Pd", "8f", 0, 0.1257, 0.0365], ["Cu", "8f", 0, 0.28, 0.6111]]}}, "values": {"formation_energy_eV_per_atom": -0.657, "energy_above_hull_meV_per_atom": 50, "cohesive_energy_eV_per_atom": 4.71, "band_gap_eV": 0.0, "states_at_fermi_level_per_eV_per_atom": 0.52, "unenhanced_sommerfeld_coefficient_mJ_per_K2_per_mol_of_atoms": 1.24, "density_g_per_cm3": 7.55, "volume_Å3_per_atom": 19.6, "magnetic_order": "none", "dimensions_of_bonding": 3, "is_polar": false, "nearest_neighbours_Å": {"Pd–Cu": 2.51, "Y–Pd": 2.87, "Y–Cu": 2.91}, "neighbours": {"Y1": "5 Pd (1 at 2.87, 2 at 2.97 and 2 at 3.35 Å), 4 Cu at 3.00 Å and 2 Y at 3.60 Å", "Y2": "3 Cu (2 at 2.91 and 1 at 2.96 Å), 7 Pd at 2.98 to 3.19 Å and 2 Y at 3.50 and 3.60 Å", "Pd1": "2 Cu at 2.59 Å (109° apart) and 7 Y (1 at 2.87, 2 at 2.97 and 4 at 3.08 Å)", "Pd2": "3 Cu (2 at 2.51 and 1 at 2.70 Å), 1 Pd at 2.87 Å and 6 Y at 2.98 to 3.35 Å [2 more Pd at 3.28 Å]", "Cu": "4 Pd (2 at 2.51, 1 at 2.59 and 1 at 2.70 Å) and 5 Y (2 at 2.91, 1 at 2.96 and 2 at 3.00 Å)"}, "lowest_mixture_of_other_formulas": [{"formula": "YPd", "space_group": "Cmcm", "share_of_atoms": 0.35, "formation_energy_eV_per_atom": -0.921, "structure_is_from": "the Materials Project"}, {"formula": "Y3Pd4", "space_group": "R-3", "share_of_atoms": 0.35, "formation_energy_eV_per_atom": -0.933, "structure_is_from": "the Materials Project"}, {"formula": "YCu5", "space_group": "P6/mmm", "share_of_atoms": 0.3, "formation_energy_eV_per_atom": -0.194, "structure_is_from": "the Materials Project"}], "energy_above_that_mixture_meV_per_atom": 50}, "notes_on_the_results": {"notes": ["No lower state came from starting with parallel or opposed spins."]}, "run_times": {"relaxation_and_ground_state": ["The learned potential PET-MAD, first guess at the structure, which DFT may not use (16 atoms): 15 s on 4 vCPUs (AMD EPYC).", "r²SCAN single point, 3 runs (16 atoms): from 37 s (120 k-points, light settings) to 49 s (40 k-points, spin-polarised) on 4 vCPUs (Intel Xeon), summing to 2.1 min.", "r²SCAN single point, 9 runs: from 11 s (16 atoms, 120 k-points, spin-polarised, light settings) to 95 s (32 atoms, 90 k-points, spin-polarised, light settings) on 16 vCPUs, summing to 4.6 min.", "r²SCAN relaxation (16 atoms, 120 k-points, 9 steps): 44 s on 16 vCPUs (Intel Xeon).", "r²SCAN single point with band energies (16 atoms, 160 k-points, bands at 169 k-points): 45 s on 16 vCPUs (Intel Xeon).", "Together these used 1.8 vCPU-hours."]}}